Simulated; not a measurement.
{"formula": "YMnRuSi2", "space_group": "I-4m2", "property": "surface energy and work function", "of": {"face": "(1 0 3)", "terminations": ["half a plane of Mn, with Si at 0.28 Å beneath it as cut", "half a plane of Mn, with Ru at 1.30 Å beneath it as cut"]}, "method": {"name": "r²SCAN on a slab", "program": "dft", "known_error": "In our r²SCAN tests on four faces of Fe and Ni, work functions were 0.25 to 1.0 eV too low, and Fe's mean surface energy matched measurement; other magnets' are untested."}, "notes": ["The slab was started in the crystal's magnetic order, and no other was tried at the face.", "The surface stress is rough: in our test on one face of a metal, it went from 0.8 to 1.9 N/m with the mesh and the thickness.", "The moments are sizes, for each element's outermost atoms, however deep those lie. Each is within a sphere whose radius is about 0.4 of its atom's shortest bond, so a change in that bond at the face changes the value by that alone.", "The cut leaves half of one plane on each side, and a face that ends in a whole plane can have very different values.", "The cut breaks 12.8 Y–Si (3.07 Å), 9.6 Y–Mn (3.25 Å), 9.6 Y–Ru (3.25 Å), 6.4 Mn–Ru (2.81 Å), 6.4 Mn–Si (2.40 Å), 3.2 Ru–Si (2.40 Å) and 3.2 Si–Si (2.46 Å) bonds per nm², for the two new faces together.", "The slab's two sides differ, so its energy and stress are their means, and any pair of numbers is in the order of the terminations.", "The slab is bare and stoichiometric. A learned potential (PET-OMat) chose its cut and starting positions, from which r²SCAN relaxed it, with its middle held. A reconstruction may have been missed, and no other thickness was tried.", "The remaining notes are on the crystal's structure and ground state.", "r²SCAN can give a metal moments that are too large, or that the real one lacks, and can choose the wrong order."], "caution": "Some of these results are doubtful; see the notes after them.", "values": {"mean_surface_energy_J_per_m2": 1.87, "work_function_eV": [3.89, 3.8], "mean_tensile_surface_stress_averaged_over_directions_N_per_m": 1.1, "outer_atoms_move_out_from_slab_middle_A": [{"Mn": -0.12}, {"Mn": -0.12}], "moment_within_spheres_of_topmost_atoms_μB": [{"Mn": 3.68}, {"Mn": 4.14}], "their_moment_within_spheres_in_the_crystal_μB": [{"Mn": 2.99}, {"Mn": 2.99}]}, "structure": {"cell": {"a": 3.979, "c": 10.292}, "sites": [["Y", "2a", 0, 0, 0], ["Mn", "2c", 0, 0.5, 0.25], ["Ru", "2d", 0, 0.5, 0.75], ["Si", "4e", 0, 0, 0.3806]], "relaxed_in": "r²SCAN", "starting_structure": "a calculated one from the Open Quantum Materials Database", "slab": {"atoms": 40, "thickness_A": 10.4, "surface_cell": {"a": 7.96, "b": 8.13, "gamma": 104.2}}}, "ground_state": {"method": "r²SCAN", "program": "dft", "energy_above_hull_meV_per_atom": 0, "magnetic_order": "ferromagnetic"}, "notes_on_the_results": {"notes": ["Relaxing forms new Mn–Mn bonds of 2.58 Å.", "It moves Mn atoms by up to 3.0 Å, so the values are of a face that has rearranged, and may no longer end as it was cut.", "Another cut of this face gives 1.79 J/m², as the mean of its two sides."]}, "run_times": {"this_property": ["The learned potential PET-OMat, first guess at the structure, which DFT may not use (5 atoms): 11 s on 4 vCPUs (AMD EPYC).", "The learned potential PET-OMat, screening and relaxations of candidate slabs, 3 runs (at most 96 atoms): from 38 s (1 face) to 3.0 min (13 faces) on 16 vCPUs (AMD EPYC), summing to 4.5 min.", "r²SCAN relaxation in a fixed cell, 7 runs (spin-polarised, cell with vacuum): from 26 s (10 atoms, 100 k-points, 4 steps) to 6.8 min (40 atoms, 25 k-points, 6 steps) on 16 vCPUs, summing to 15 min.", "r²SCAN single point, 12 runs (spin-polarised): from 40 s (10 atoms, 196 k-points, cell with vacuum) to 6.5 min (40 atoms, 49 k-points, cell with vacuum) on 16 vCPUs, summing to 23 min.", "r²SCAN single point, 2 runs (5 atoms, spin-polarised): 1.8 min (2,548 k-points) and 4.1 min (2,450 k-points) on 4 vCPUs (Intel Xeon).", "Together these used 12 vCPU-hours.", "These runs were for 7 cuts of its faces together."]}}